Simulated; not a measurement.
{"formula": "ZrTiAuN", "space_group": "Cmcm", "property": "Mössbauer parameters", "of": {"nucleus": "197Au"}, "method": {"name": "r²SCAN", "program": "dft", "known_error": "Those of linear gold(I) were 11 to 38% too small, and those of square-planar gold(III) up to 1.9 mm/s off, most of all where the measured one is near zero."}, "notes": ["Spin–orbit coupling is left out, which can move the gradients at and beside Au. In our tests it moved some heavy elements' by next to nothing, and Bi's in Bi₂Se₃ by over half.", "The line was fitted to shifts from −1.47 to +2.45 mm/s, so one outside that range may be further off."], "structure": {"cell": {"a": 3.153, "b": 17.198, "c": 4.313}, "sites": [["Zr", "4c", 0, 0.1119, 0.25], ["Ti", "4c", 0, 0.2832, 0.25], ["Au", "4c", 0, 0.4505, 0.25], ["N", "4c", 0, 0.7041, 0.25]], "relaxed_in": "r²SCAN", "starting_structure": "a calculated one from the Open Quantum Materials Database"}, "values": {"sites": {"Au": {"isomer_shift_mm_per_s": null, "quadrupole_splitting_mm_per_s": 3.13, "Vzz_1e21_V_per_m2": 29.2, "asymmetry": 0.26, "Vzz_axis": "along a"}}}, "ground_state": {"method": "r²SCAN", "program": "dft", "energy_above_hull_meV_per_atom": 0, "magnetic_order": "none"}, "notes_on_the_results": {"notes": ["The parameters are for atoms at rest. Velocities are for the γ ray of 77.3 keV. The splitting has the sign of eQVzz, for the ground level's tabulated quadrupole moment Q of +547 mb (Stone, IAEA, INDC(NDS)-0833, 2021).", "At Au the isomer shift comes out as +5.25 mm/s.", "By Löwdin's projections in the DFT code, Au's d orbitals hold 9.56 electrons, and dxy + dx²−y² − (dxz + dyz)/2 − dz² is −0.06, with z along the axis of Vzz. These counts move charge from anions to cations, so they compare only between sites with like neighbours, and to about 0.03 electron. A positive imbalance makes Vzz more positive, but uneven p orbitals, which aren't counted, often outweigh it.", "The isomer shift is against a source in Pt, from the density at the nucleus by a straight line that is fitted to the measured shifts of 12 sites. It misses those by nearly a fifth of their range, so the shift isn't given as a value."]}, "run_times": {"this_property": ["r²SCAN single point with electric field gradients (8 atoms, 3,600 k-points): 1.9 min on 4 vCPUs (Intel Xeon).", "r²SCAN single point with electric field gradients on a coarser k-mesh as a check (8 atoms, 1,600 k-points): 68 s on 4 vCPUs (Intel Xeon).", "r²SCAN single point (8 atoms, 972 k-points): 30 s on 4 vCPUs (AMD EPYC).", "Together these used 14 vCPU-minutes."]}}